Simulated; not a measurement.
{"formula": "CsNa2Bi", "space_group": "Pmmn", "property": "spin–orbit splittings at the band edges", "method": {"name": "r²SCAN with spin–orbit coupling", "program": "dft", "known_error": "In our tests on 11 semiconductors with no atom heavier than tellurium, r²SCAN's split-off energies were typically 5% under the measured ones (in Carrier and Wei, arXiv:cond-mat/0403409), while its gaps are usually too narrow, and its spin splittings have had only one test against measurement (Sakano et al., arXiv:1205.3005)."}, "notes": ["The bands, and so the gap, were made self-consistent with spin–orbit coupling, with no atom moved.", "The crystal has an inversion, which with time reversal keeps every level twofold, so no band's spins are split.", "Coordinates of k are in the reciprocal axes of the conventional cell.", "The remaining notes are on the crystal's structure and ground state.", "The ground state's two gaps alone don't show whether spin–orbit coupling has inverted the bands.", "Without spin–orbit coupling, the gap in r²SCAN+rVV10 of a compound of Pb, Bi or Po can be far wider than the real one, as it is in PbTe and Bi₂Te₃.", "With spin–orbit coupling a gap in r²SCAN+rVV10 is usually too narrow, unless the bands are inverted, so it needn't be nearer the real one than the gap without."], "caution": "Some of these results are doubtful; see the notes after them.", "structure": {"origin_choice": 2, "cell": {"a": 5.469, "b": 7.731, "c": 7.537}, "sites": [["Cs", "2a", 0.25, 0.25, 0.0962], ["Na", "4e", 0.25, 0.0384, 0.61], ["Bi", "2b", 0.25, 0.75, 0.3033]], "relaxed_in": "r²SCAN+rVV10", "starting_structure": "a calculated one from the Alexandria database"}, "values": {"r²SCAN_gap_without_the_coupling_eV": 0.46, "r²SCAN_gap_with_the_coupling_eV": 0.14, "valence_top_at": "zone-boundary point k = (0, 0, 0.5)", "conduction_bottom_at": "Γ", "valence_spin_splitting_meV": 0, "valence_spin_splitting_coefficient_α_eV_Å": 0, "conduction_spin_splitting_meV": 0, "conduction_spin_splitting_coefficient_α_eV_Å": 0}, "ground_state": {"method": "r²SCAN+rVV10", "program": "dft", "energy_above_hull_meV_per_atom": 3, "magnetic_order": "none"}, "notes_on_the_results": {"notes": ["In so narrow a gap the coupling may have inverted the bands, which this calculation doesn't check.", "Without the coupling, neither edge is a threefold level that lies clear of the other bands, so no split-off energy is given."]}, "run_times": {"this_property": ["r²SCAN single point, 2 runs (8 atoms): 13 s (45 k-points) and 20 s (128 k-points) on 4 vCPUs (Intel Xeon).", "r²SCAN single point with band energies (8 atoms, 72 k-points, bands at 103 k-points): 9 s on 16 vCPUs (Intel Xeon).", "r²SCAN single point with band energies (8 atoms, 72 k-points, bands at 11 k-points): 14 s on 4 vCPUs (Intel Xeon).", "r²SCAN+SOC single point with band energies (8 atoms, 48 k-points, with a search for the band edges over many further k-points): 16 s on 16 vCPUs (Intel Xeon).", "Together these used 9.8 vCPU-minutes."]}}